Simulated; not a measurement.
{"formula": "Cu2HgSiTeS3", "space_group": "Cm", "property": "point defect", "of": {"defect": "Pm on Hg's site"}, "method": {"name": "r²SCAN supercell at one k-point, searched from several starting structures in PBEsol, corrected for its size, and set against HSE06's band edges, with the 4f electrons of Pm held in the core, as many as Pm³⁺ has", "program": "VASP 6.6.1, with our DFT code for the band edges and the permittivity, and pydefect 0.10.1 for the correction", "known_error": "This sort of defect wasn't checked systematically, but donors' levels deeper than 0.1 eV were 0.4 eV from measured ones on average, and anion vacancies' 0.6 eV; any level at which the 4f shell of Pm gains or loses an electron is missing, and so is any charge that needs one; formation energies were 0.5 eV off for Schottky and Frenkel pairs, nearly all in halides, and a like calculation of neutral oxygen vacancies was 0.8 eV off."}, "notes": ["Charges from +1 to −1 were calculated, in a supercell of 48 atoms whose images lie 10.3 Å apart. There, at one mean-value k-point, away from Γ, VASP relaxed eleven defect structures with PBEsol, and then, with r²SCAN, the best at each charge that the defect held. A relaxation stops, often at its first step in the second functional, once it is predicted to gain under 4 meV more in the first or 8 meV in the second, and that gain is counted. One that runs out of steps may have up to 50 meV left. The size correction (after Kumagai and Oba) uses a static permittivity of 12 to 21 by axis.", "The 4f electrons of Pm are held in the core, so any band edge, level or trapping that they would bring is left out.", "This Pm has its usual valence at a charge of +1, so at −1 the last electrons may be trapped on the host's atoms beside it. Only the nearest neighbours are listed, so longer bonds may be left out.", "The remaining notes are on the crystal's structure and ground state.", "r²SCAN puts Cu's and Ag's filled d levels too high, so such a compound's gap is typically 0.6 to 1.1 eV too narrow, and can close."], "caution": "Some of these results are doubtful; see the notes after them.", "structure": {"cell": {"a": 8.026, "b": 7.975, "c": 6.559, "beta": 125.86}, "sites": [["Cu", "4b", 0, 0.2242, 0], ["Hg", "2a", 0.4974, 0, 0.4831], ["Si", "2a", 0.9566, 0, 0.454], ["Te", "2a", 0.341, 0, 0.7563], ["S", "2a", 0.8876, 0, 0.7272], ["S", "4b", 0.348, 0.2834, 0.2122]], "relaxed_in": "r²SCAN", "starting_structure": "a calculated one from the Open Quantum Materials Database"}, "values": {"host_band_gap_eV": 1.21, "stable_charges": [1, -1], "transition_levels": [{"charges": "+1/-1", "above_valence_band_eV": 1.09, "below_conduction_band_eV": 0.12}], "formation_energy_with_fermi_level_at_valence_band_top_eV": {"+1": -0.14, "-1": 2.04}, "formation_energy_with_fermi_level_in_mid_gap_eV": 0.46, "growth_for_these_energies": {"favours_the_defect": "most", "chemical_potentials_from_elements_at_0_K_eV": {"Pm": -4.79, "Hg": -0.22}, "in_equilibrium_with": ["the phases into which the crystal would decompose, in its place", "solid Cu₄Si from our own calculations", "solid HgTe from the Materials Project", "solid SiS₂ from the Materials Project", "solid Cu₅Si₂S₇ (structure by analogy)", "solid Cu₃SiTe₄ from Alexandria", "solid Pm₃CuSiS₇ (structure by analogy)"]}}, "ground_state": {"method": "r²SCAN", "program": "our DFT code", "energy_above_hull_meV_per_atom": 91, "magnetic_order": "none"}, "notes_on_the_results": {"notes": ["Aligned by the mean electrostatic potential, HSE06's valence-band top lies 0.58 eV below r²SCAN's, and its conduction-band bottom 0.11 eV above r²SCAN's, whose gap is 0.52 eV with the supercell's settings. These values leave out spin–orbit coupling, which hardly changes the ground state's gap. Unless it is said below, a deep level stays put while those edges move, so its depth changes by that edge's shift.", "The level (+1/−1) takes more than one electron at once (negative U), and there the charge 0 lies 0.11 eV higher by a hydrogen-like estimate.", "At a charge of +1, it has 3 S at 2.69 to 2.75 Å, 2 Te at 3.14 to 3.32 Å and 2 Cu at 3.19 Å, where Hg had 3 S at 2.55 to 2.68 Å and 1 Te at 2.72 Å, and lies 0.9 Å off the site. At a charge of −1, it has 4 S at 2.72 to 2.92 Å, 2 Cu at 3.07 to 3.15 Å and 2 Te at 3.17 to 3.27 Å, where Hg had 3 S at 2.55 to 2.68 Å and 1 Te at 2.72 Å, and lies 1.1 Å off the site, and one S atom has moved 0.9 Å towards the defect's site.", "These energies put the crystal 91 meV per atom above its competing phases of other formulas, so it is taken as level with them, which narrows the chemical potentials' range or fixes them.", "With the Fermi level less than 0.14 eV above the valence-band top its energy is below zero, so it would form until it had pushed the Fermi level back. No growth is in equilibrium with so unstable a crystal. Its own atoms' chemical potentials are on average 0.09 eV higher than those that are used, and one element's may be many times that, which would shift the formation energies, but not the levels."]}, "run_times": {"this_property": ["Our DFT code, r²SCAN single point (8 atoms, 60 k-points): 6 s on 4 vCPUs (AMD EPYC 9R45).", "Our DFT code, HSE06 single point with band energies (8 atoms, 80 k-points, bands at 2 k-points): 82 s on 16 vCPUs (Intel Xeon).", "Our DFT code, r²SCAN single point with band energies (8 atoms, 5×5×5 k-mesh, bands at 4 k-points): 12 s on 4 vCPUs (Intel Xeon).", "Our DFT code, r²SCAN DFPT Γ-point phonons, permittivity and Born charges with their ground state (8 atoms, 245 k-points, further k-points of its own for the field's response): 90 s on 16 vCPUs (AMD EPYC).", "pydefect, finite-size charge corrections, 10 runs: 2 to 3 s each on 4 vCPUs (AMD EPYC), summing to 22 s.", "Its runs, timed or not, include those on the perfect crystal, and any on an element, but not those behind its hull of competing phases."]}}